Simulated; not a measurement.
{"formula": "Ba3InAlSi2", "space_group": "Imm2", "property": "plasma frequency and Fermi velocity", "method": {"name": "r²SCAN", "program": "The DFT code and BoltzTraP2 26.3.1", "known_error": "In our tests on 28 metals, its plasma frequencies missed the measured ones by 13% in the median and were mostly too high, most of all in the magnets Fe and FeSn, at 1.7 and 2.6 times the measured."}, "notes": ["BoltzTraP2 interpolated the bands from 484 irreducible k-points. The sums over the Fermi surface are at 300 K, without spin–orbit coupling. The plasma frequency is Drude's, unscreened. All electrons are taken to have one mean free path λ, which isn't calculated. Correlations that make electrons heavier are left out."], "structure": {"cell": {"a": 4.387, "b": 5.163, "c": 20.283}, "sites": [["Ba", "2a", 0, 0, 0], ["Ba", "2a", 0, 0, 0.3703], ["Ba", "2b", 0, 0.5, 0.6828], ["In", "2b", 0, 0.5, 0.2485], ["Al", "2b", 0, 0.5, 0.116], ["Si", "2a", 0, 0, 0.5507], ["Si", "2a", 0, 0, 0.8242]], "relaxed_in": "r²SCAN", "starting_structure": "a calculated one from the Open Quantum Materials Database"}, "values": {"plasma_frequency_eV": 2.1, "rms_fermi_velocity_1e5_m_per_s": 3.67, "resistivity_times_mean_free_path_1e-16_ohm_m2": 43.2, "lowest_plasma_frequency_eV": 0.64, "highest_plasma_frequency_eV": 2.97, "resistivity_times_mean_free_path_along_best_axis_1e-16_ohm_m2": 22.6, "resistivity_times_mean_free_path_along_worst_axis_1e-16_ohm_m2": 423}, "ground_state": {"method": "r²SCAN", "program": "dft", "energy_above_hull_meV_per_atom": 31, "magnetic_order": "none"}, "notes_on_the_results": {"notes": ["The plasma frequency is 2.97 eV along a, 1.99 along b and 0.64 along c, with a root mean square of 2.10. On their own k-mesh, these sums have 0.41 states per eV and atom at the Fermi level.", "The resistivity times λ is 22.6 × 10⁻¹⁶ Ω m² along a, 44.0 along b and 423 along c, with a harmonic mean of 43.2."]}, "run_times": {"this_property": ["r²SCAN single point with band energies (7 atoms, 200 k-points, bands at 73 k-points): 30 s on 4 vCPUs (AMD EPYC).", "r²SCAN single point with band energies, 4 runs (7 atoms, 200 k-points): from 10 s (bands at 192 k-points) to 16 s (bands at 484 k-points) on 16 vCPUs (AMD EPYC), summing to 55 s.", "BoltzTraP2, band interpolation and Boltzmann transport, 3 runs (7 atoms, 4 bands): from 2 s (192 irreducible k-points) to 4 s (484 irreducible k-points) on 4 vCPUs (AMD EPYC), summing to 9 s.", "Together these used 17 vCPU-minutes."]}}